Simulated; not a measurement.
{"formula": "TbAl3(BO3)4", "space_group": "R32", "property": "Bader charges", "method": {"name": "r²SCAN, with Bader's analysis of the density", "program": "our DFT code", "known_error": "In our tests on ten compounds of lanthanides with 4f in the core, our DFT code's charge on the lanthanide was 0.03 to 0.08 e higher than VASP's, and no other element's differed by more."}, "notes": ["Sites are numbered by element in the order of the structure's list, and are given only where an element's atoms differ by 0.05 e or more.", "A Bader charge is not an oxidation state: in a salt it's usually smaller, and in an alloy it also counts how the atoms share the space.", "Our own script averages the atoms' charges, and gives any maximum of the density on a bond between two like atoms of a non-metal or metalloid to those atoms.", "The remaining notes are on the crystal's structure and ground state.", "Tb is calculated as trivalent, with its 4f electrons held in the core, so their moment and levels are left out. Its PAW file is pslibrary's, regenerated with an added f projector that was set by agreement with VASP.", "Tb's filled 4f level can really lie above the anions' bands, and narrow the gap greatly.", "The gap in r²SCAN is usually too narrow, unless a real 4f level lies inside it."], "structure": {"cell": {"a": 9.291, "c": 7.231}, "sites": [["Tb", "3a", 0, 0, 0], ["Al", "9d", 0.5558, 0, 0], ["B", "3b", 0, 0, 0.5], ["B", "9e", 0.4428, 0, 0.5], ["O", "9e", 0.5912, 0, 0.5], ["O", "9e", 0.8512, 0, 0.5], ["O", "18f", 0.0332, 0.2175, 0.1885]], "relaxed_in": "r²SCAN", "starting_structure": "a measured one from the Crystallography Open Database"}, "values": {"mean_charges_e": {"Tb": 2.28, "Al": 2.61, "B": 2.43, "O": -1.65}, "charges_of_unlike_sites_e": {"O1": -1.68, "O2": -1.68, "O3": -1.63}, "mean_basin_volumes_Å3": {"Tb": 13.6, "Al": 3.2, "B": 1.4, "O": 12.6}}, "ground_state": {"method": "r²SCAN", "program": "our DFT code", "energy_above_hull_meV_per_atom": 0, "magnetic_order_without_4f_moments": "none"}, "run_times": {"this_property": ["Our DFT code, r²SCAN single point with Bader charges (20 atoms, 208 k-points): 30 s on 4 vCPUs (AMD EPYC)."]}}